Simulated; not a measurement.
{"formula": "Ba2Pd6AlSn", "space_group": "C2/m", "property": "Bader charges", "method": {"name": "r²SCAN, with Bader's analysis of the density", "program": "our DFT code", "known_error": "In our tests on over 100 crystals, our DFT code's and VASP's mean charges of an element differed by 0.01 e in the median, and by about 0.3 e at most, in perchlorates, where our DFT code's match a calculation with all the electrons."}, "notes": ["Sites are numbered by element in the order of the structure's list, and are given only where an element's atoms differ by 0.05 e or more.", "A Bader charge is not an oxidation state: in a salt it's usually smaller, and in an alloy it also counts how the atoms share the space.", "Our own script averages the atoms' charges, and gives any maximum of the density on a bond between two like atoms of a non-metal or metalloid to those atoms.", "Electrons between the atoms, as in an electride, count as an atom's unless the density has a maximum there.", "The values leave out spin–orbit coupling."], "values": {"mean_charges_e": {"Ba": 1.33, "Pd": -0.77, "Al": 1.69, "Sn": 0.29}, "charges_of_unlike_sites_e": {"Pd1": -0.71, "Pd2": -0.81}, "mean_basin_volumes_Å3": {"Ba": 27.0, "Pd": 24.0, "Al": 8.8, "Sn": 23.3}}, "structure": {"cell": {"a": 12.412, "b": 5.767, "c": 8.47, "beta": 130.64}, "sites": [["Ba", "4i", 0.2537, 0, 0.7039], ["Pd", "4i", 0.2459, 0, 0.1145], ["Pd", "8j", 0.0293, 0.244, 0.7853], ["Al", "2a", 0, 0, 0], ["Sn", "2d", 0, 0.5, 0.5]], "relaxed_in": "r²SCAN", "starting_structure": "a calculated one from the Alexandria database"}, "ground_state": {"method": "r²SCAN", "program": "our DFT code", "energy_above_hull_meV_per_atom": 92, "magnetic_order": "none"}, "run_times": {"this_property": ["Our DFT code, r²SCAN single point with Bader charges (10 atoms, 384 k-points): 19 s on 16 vCPUs (Intel Xeon)."]}}